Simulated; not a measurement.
{"material": "amorphous Ga₅₂Zn₃₄Sn₁₄ oxide", "family": "amorphous oxide semiconductors", "design": {"base": "Ga", "second": "Zn", "second_percent": 34, "third": "Sn", "third_percent": 14, "fourth": null, "fourth_percent": 0}, "nominal_atomic_percent": {"Ga": 21.67, "O": 58.33, "Sn": 5.83, "Zn": 14.17}, "method": "One cell of this glass, which learned potentials quenched from the melt and DFT then relaxed. One cell's values scatter about the glass's. Springs kept the hot anions from pairing. So fast a quench leaves more disorder than a real glass has, and the composition may really crystallise or unmix. VASP then calculated the cells in r²SCAN+rVV10 at one k-point, without spin. A cell counts as relaxed if no force is over 0.15 eV/Å. A learned potential proposes how the ions follow a strain or a field, and directions in which it slides are pinned. That can leave one cell's modulus a fifth too high. The moduli are Voigt's averages, an upper bound. Neighbours are counted within 1.32 times the cation's usual distance to its three nearest anions, and their means are over the cations. The mean bond length averages each kind of bond's median. The formation energy is from the elements' crystals and molecules, whose runs had their own cutoff and k-meshes, with no correction. The electrons' responses are plain r²SCAN's. ε∞ is from our DFT code, by perturbation theory on a 3×3×3 mesh, with the cells as VASP had relaxed them. The ions' part of κ is VASP's, with Born charges from a finite field at one k-point. The spectrum is VASP's, of independent electrons on a 3×3×3 mesh, with the empty bands raised by HSE06's shift. Tauc's line is fitted where α is 30,000 to 200,000 per cm, and no gap is given where it ends well below the cells' lowest transitions. The index is at 633 nm, from our DFT code's ε∞, with that spectrum's dispersion.", "check_against_measurements": {"summary": "Against measurements on dense films and bulk glasses of oxides and oxynitrides, this method's mean error, and its root-mean-square error in a change, were: density 1% low and 5% (45 cases); Young's modulus 18% low and 21% (29 cases); index 1% high and 3% (34 cases); dielectric constant κ 3% low and 37% (76 cases); Tauc gap 13% low and 23% (31 cases, and 1 with no value). Over amorphous materials of all sorts, they were 1% high and 2% for 50 bond lengths, and 1% high and 13% for 53 coordination numbers. No formation energy or thermal conductivity was compared. Those cases had ε∞ from VASP's finite field at one k-point, so the index and κ with our DFT code's ε∞ haven't been compared with measurements.", "properties": {"density": {"bar": "met", "least_change_taken_as_resolved": "12%"}, "Young's modulus": {"bar": "missed, with an error in a change of 21% (23% among films), against a bar of 11% and 64% for predicting no change", "least_change_taken_as_resolved": "26%"}, "refractive index": {"bar": "missed, with an error in a change of 4.1% among films, against a bar of 3.5% and 19% for predicting no change", "least_change_taken_as_resolved": "7%"}, "dielectric constant κ": {"bar": "missed, with an error in a change of 37% (45% among films), against a bar of 15% and 90% for predicting no change", "least_change_taken_as_resolved": "57%"}, "mean bond length": {"bar": "missed, with an error in a change of 2.7% among films, against a bar of 2% and 22% for predicting no change", "least_change_taken_as_resolved": "4%"}, "mean coordination number": {"bar": "missed, with an error in a change of 13% (15% among films), against a bar of 10% and 69% for predicting no change", "least_change_taken_as_resolved": "17%"}}}, "atoms_in_the_cell": {"Ga": 22, "O": 59, "Sn": 6, "Zn": 14}, "density_g_per_cm3": 5.695, "youngs_modulus_gpa": 108.681, "mean_coordination": 4.714, "mean_bond_length_angstrom": 1.956, "formation_energy_ev_per_atom": -1.852, "static_dielectric_constant": 13.911, "refractive_index": 2.013, "bulk_modulus_gpa": 92.871, "shear_modulus_gpa": 41.641, "electronic_dielectric_constant": 3.903, "hse06_gap_between_levels_at_gamma_ev": 2.798, "failures": [], "structure_from_the_learned_potential": {"cubic_cell_side_angstrom": 10.652, "positions_angstrom": {"Ga": [[9.768, 5.489, 5.737], [5.049, 4.932, 5.678], [1.83, 7.81, 6.719], [1.634, 8.642, 1.81], [7.91, 0.595, 0.351], [6.993, 7.165, 7.012], [2.802, 2.664, 5.409], [9.36, 6.888, 1.327], [1.396, 7.249, 9.725], [5.741, 3.86, 1.343], [7.833, 3.418, 9.998], [4.128, 0.674, 3.522], [6.869, 2.615, 4.202], [9.08, 7.049, 8.819], [10.172, 1.794, 4.805], [6.91, 9.937, 8.619], [5.523, 4.869, 8.987], [1.738, 6.745, 4.07], [10.463, 4.478, 2.91], [5.958, 9.314, 2.043], [3.019, 2.776, 9.94], [4.713, 0.846, 0.229]], "O": [[7.788, 5.886, 8.216], [3.278, 0.935, 9.737], [2.876, 7.483, 2.574], [4.271, 4.975, 1.756], [1.503, 5.109, 3.244], [2.371, 6.718, 8.119], [3.144, 9.137, 7.732], [1.001, 2.453, 5.83], [9.615, 3.26, 9.523], [10.583, 6.109, 9.215], [8.791, 8.445, 7.609], [7.428, 2.305, 0.7], [3.3, 4.394, 5.864], [7.616, 10.037, 1.755], [0.637, 6.455, 5.739], [2.672, 8.309, 0.024], [9.803, 0.485, 0.942], [5.413, 5.84, 7.282], [4.726, 6.405, 9.786], [8.444, 1.751, 4.13], [0.027, 0.338, 3.69], [4.515, 2.642, 0.611], [6.461, 0.314, 7.133], [5.546, 9.205, 3.8], [6.294, 8.222, 8.675], [5.567, 6.003, 4.345], [1.998, 5.707, 0.113], [5.499, 7.762, 1.261], [3.06, 10.404, 4.675], [5.78, 1.089, 4.41], [8.449, 7.552, 10.503], [3.806, 1.722, 6.645], [9.539, 1.121, 6.625], [8.6, 10.457, 9.321], [8.235, 6.602, 5.632], [4.007, 3.832, 8.784], [4.715, 0.071, 1.872], [1.609, 2.914, 0.718], [2.949, 7.436, 5.295], [0.497, 8.885, 9.097], [1.476, 3.573, 8.717], [6.189, 0.095, 10.139], [6.692, 3.262, 8.486], [8.382, 7.098, 2.803], [6.64, 3.874, 2.927], [6.358, 3.518, 5.806], [1.966, 10.455, 1.708], [0.162, 7.951, 0.895], [0.557, 8.169, 3.558], [0.175, 2.717, 3.091], [6.674, 4.796, 10.614], [0.679, 0.76, 8.531], [0.741, 9.273, 6.32], [9.901, 5.056, 1.221], [9.2, 4.733, 4.147], [3.225, 2.355, 3.6], [5.863, 8.37, 6.173], [8.435, 9.618, 4.807], [9.61, 3.995, 6.822]], "Sn": [[0.71, 1.275, 1.87], [0.461, 4.448, 10.325], [3.748, 6.704, 0.908], [0.025, 2.488, 7.718], [10.078, 10.037, 7.64], [6.588, 10.037, 5.323]], "Zn": [[9.934, 9.441, 10.592], [1.266, 9.758, 4.497], [2.712, 4.864, 7.696], [2.165, 10.099, 9.228], [5.583, 2.13, 7.24], [6.538, 7.221, 10.392], [9.259, 7.934, 4.352], [2.84, 3.902, 2.442], [4.697, 7.69, 4.6], [8.756, 0.012, 3.169], [3.424, 10.542, 6.564], [7.37, 5.682, 3.7], [7.743, 4.183, 7.119], [4.358, 7.69, 8.273]]}}, "structure_relaxed_by_dft": {"cubic_cell_side_angstrom": 10.618, "positions_angstrom": {"Ga": [[9.686, 5.406, 5.73], [4.975, 4.967, 5.608], [1.812, 7.875, 6.702], [1.753, 8.681, 1.764], [7.941, 0.618, 0.337], [6.888, 7.17, 7.064], [2.745, 2.673, 5.382], [9.395, 6.915, 1.398], [1.377, 7.226, 9.719], [5.712, 3.818, 1.37], [7.816, 3.443, 9.972], [4.104, 0.674, 3.46], [6.826, 2.602, 4.203], [9.041, 7.026, 8.835], [10.085, 1.828, 4.759], [6.809, 9.962, 8.582], [5.536, 4.856, 8.943], [1.766, 6.772, 3.972], [10.353, 4.484, 2.919], [6.025, 9.237, 1.973], [3.013, 2.754, 9.875], [4.667, 0.809, 0.233]], "O": [[7.594, 5.939, 8.458], [3.269, 0.909, 9.661], [2.993, 7.485, 2.563], [4.226, 4.924, 1.756], [1.443, 5.122, 3.225], [2.27, 6.688, 8.057], [3.109, 9.106, 7.678], [0.934, 2.493, 5.8], [9.61, 3.195, 9.559], [10.527, 6.061, 9.209], [8.758, 8.31, 7.508], [7.416, 2.312, 0.714], [3.217, 4.411, 5.812], [7.701, 9.965, 1.713], [0.312, 6.701, 5.505], [2.719, 8.298, 10.617], [9.852, 0.496, 0.812], [5.32, 5.848, 7.243], [4.672, 6.36, 9.718], [8.351, 1.631, 4.132], [0.038, 0.354, 3.663], [4.475, 2.601, 0.628], [6.356, 0.345, 7.081], [5.764, 9.055, 3.741], [6.216, 8.244, 8.672], [5.465, 6.027, 4.253], [2.01, 5.682, 0.116], [5.579, 7.662, 1.213], [3.221, 10.222, 4.653], [5.738, 1.06, 4.369], [8.484, 7.631, 10.546], [3.755, 1.737, 6.611], [9.451, 1.151, 6.603], [8.553, 10.409, 9.209], [7.921, 6.127, 5.834], [4.041, 3.774, 8.713], [4.74, 10.614, 1.858], [1.618, 2.917, 0.729], [2.903, 7.33, 5.312], [0.46, 8.828, 9.012], [1.489, 3.545, 8.702], [6.189, 0.12, 10.138], [6.716, 3.292, 8.433], [8.632, 7.002, 3.026], [6.627, 3.881, 2.942], [6.243, 3.511, 5.774], [2.065, 10.509, 1.724], [0.267, 7.911, 0.872], [0.737, 8.298, 3.446], [0.125, 2.72, 3.041], [6.627, 4.782, 0.012], [0.65, 0.742, 8.466], [0.693, 9.297, 6.243], [9.845, 5.058, 1.215], [9.124, 4.498, 4.227], [3.12, 2.301, 3.564], [5.791, 8.39, 6.166], [8.498, 9.509, 4.908], [9.58, 4.076, 6.991]], "Sn": [[0.719, 1.287, 1.846], [0.464, 4.426, 10.308], [3.791, 6.662, 0.895], [10.608, 2.484, 7.714], [9.968, 10.007, 7.576], [6.614, 10.002, 5.284]], "Zn": [[9.883, 9.366, 10.543], [1.369, 9.855, 4.485], [2.73, 4.849, 7.683], [2.106, 10.089, 9.145], [5.527, 2.202, 7.226], [6.585, 7.093, 10.288], [9.61, 7.976, 4.485], [2.757, 3.874, 2.389], [4.625, 7.74, 4.544], [8.76, 10.504, 3.209], [3.586, 10.5, 6.547], [7.329, 5.707, 3.787], [7.643, 4.345, 7.027], [4.295, 7.657, 8.257]]}}, "run_times": ["r²SCAN response to a field in our DFT code, 4 runs (101 to 103 atoms): 30 to 33 s each on one H100."]}